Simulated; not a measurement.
{"formula": "Rh2MnGe", "space_group": "Fm-3m", "property": "relaxed structure and ground state", "method": {"name": "PBE0", "program": "dft", "in_general": "The crystal is relaxed with density functional theory in a plane-wave PAW code, using PBE0, a hybrid functional with a quarter of exact exchange, with spin. DFT starts from a learned potential's guess (PET-MAD or PET-OMat) where that lies near the starting structure, and from the starting structure too where the guess goes far. A few collinear magnetic orders are tried wherever a moment survives, and the relaxation keeps the starting symmetry unless such an order lowers it. All this is at 0 K, for perfectly ordered crystals, without zero-point energy, spin–orbit coupling, a Hubbard U or long-range dispersion forces. Here r²SCAN relaxes each crystal first and searches its magnetic orders. PBE0 then relaxes it again on a coarser k-mesh, and its energy is corrected to the usual mesh by the change that r²SCAN shows between the two. In HSE06, where we tested it, that leaves an error of about 2 meV per atom in an insulator, and up to 20 in a metal. Where both functionals give a crystal no moments and a gap of over 0.15 eV, and r²SCAN shows that the coarser mesh displaces its structure, that is corrected in the same way.", "caveats": ["In a magnetic alloy or element, PBE0 has several states of the d orbitals, and one of lower symmetry may lie below this one. In our tests in HSE06 one did in four of eight such metals, by 0.04 to 0.21 eV per atom. Opposed spins can themselves lower the symmetry and reach such a state, so the difference between the two orders may be off by as much."]}, "notes": ["In a magnetic alloy or element, PBE0 has several states of the d orbitals, and one of lower symmetry may lie below this one. In our tests in HSE06 one did in four of eight such metals, by 0.04 to 0.21 eV per atom. Opposed spins can themselves lower the symmetry and reach such a state, so the difference between the two orders may be off by as much.", "PBE0 began from r²SCAN's result, and ran on a coarser k-mesh. Its energy is corrected to the usual mesh by the change that r²SCAN shows between the two, which in a metal leaves it uncertain by 5 to 20 meV per atom."], "structure": {"cell": {"a": 6.039}, "sites": [["Rh", "8c", 0.25, 0.25, 0.25], ["Mn", "4a", 0, 0, 0], ["Ge", "4b", 0.5, 0.5, 0.5]], "relaxed_in": "PBE0", "starting_structure": "a calculated one from the Materials Project", "before_relaxation": {"space_group": "Fm-3m", "cell": {"a": 6.041}, "sites": [["Rh", "8c", 0.25, 0.25, 0.25], ["Mn", "4a", 0, 0, 0], ["Ge", "4b", 0.5, 0.5, 0.5]]}}, "values": {"volume_Å3_per_atom": 13.77, "density_g_per_cm3": 10.05, "formation_energy_eV_per_atom": -0.827, "band_gap_eV": 0.0, "magnetic_order": "ferromagnetic", "net_spin_moment_μB_per_formula_unit": 5.06, "largest_atomic_spin_moment_μB": 4.09}, "notes_on_the_results": {"notes": ["Relaxed Rh₂MnGe: space group Fm-3m, 4 atoms in the primitive cell, 13.77 Å³ per atom, 10.05 g/cm³", "Neighbours: Rh has 4 Mn at 2.62 Å, 4 Ge at 2.62 Å and 6 Rh at 3.02 Å. Mn has 8 Rh at 2.62 Å and 6 Ge at 3.02 Å. Ge has 8 Rh at 2.62 Å and 6 Mn at 3.02 Å.", "Formation energy: −0.827 eV per atom, from fcc Rh (space group Fm-3m), antiferromagnetic δ-Mn (space group Im-3m, not its usual form) and Ge (space group Fd-3m).", "Magnetism: ferromagnetic, with a net moment of 5.06 μB per formula unit (μ₀M = 1.071 T). The moments within atomic spheres, whose radii are about 0.4 of each atom's shortest bond and so grow with it, are Rh 0.51, Mn 4.09, Ge −0.04 μB. r²SCAN searched the magnetic orders from six collinear starts, and its best with opposed spins was then relaxed in PBE0 too. In PBE0 that lies 173 meV per Mn above parallel spins, give or take 80 on these k-meshes. In r²SCAN itself, the best order with opposed spins lies 150 meV per Mn above parallel spins.", "r²SCAN had relaxed the crystal to 13.75 Å³ per atom.", "Band gap (PBE0): none, so it is a metal."]}, "run_times": {"this_calculation": ["r²SCAN single point, 12 runs (spin-polarised): from 4 s (4 atoms, 6×6×6 k-mesh) to 30 s (8 atoms, 864 k-points) on 4 vCPUs, summing to 2.2 min.", "r²SCAN relaxation (4 atoms, 9×9×9 k-mesh, spin-polarised, 4 steps): 5 s on 4 vCPUs (AMD EPYC).", "r²SCAN relaxation, 4 runs (spin-polarised): from 6 s (4 atoms, 16×16×16 k-mesh, 5 steps) to 18 s (8 atoms, 384 k-points, 5 steps) on 16 vCPUs, summing to 45 s.", "r²SCAN single point (4 atoms, 8×8×8 k-mesh, spin-polarised, light settings): 4 s on 4 vCPUs (AMD EPYC).", "PBE0 single point, 4 runs (spin-polarised): from 50 s (4 atoms, 8×8×8 k-mesh) to 4.0 min (8 atoms, 256 k-points) on 16 vCPUs (AMD EPYC), summing to 9.8 min.", "PBE0 relaxation, 2 runs (spin-polarised): 2.0 min (4 atoms, 8×8×8 k-mesh, 4 steps) and 8.6 min (8 atoms, 256 k-points, 6 steps) on 16 vCPUs (AMD EPYC).", "Together these used 5.8 vCPU-hours."]}}